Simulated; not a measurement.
{"formula": "EuS", "space_group": "Fm-3m", "property": "the optical frequencies, with the atoms that move in each", "method": {"name": "lattice dynamics at Γ, starting from the crystal as relaxed in r²SCAN0", "program": "our DFT code", "run_in": "r²SCAN0", "as_run": ["Our DFT code calculated the vibrations at Γ from displacements in r²SCAN0, for the relaxed crystal, in its magnetic order."], "in_general": "The harmonic frequencies at the zone centre of the primitive cell are calculated in the ground state's own method and magnetic order, for a metal or an insulator. They leave out the longitudinal shift, anharmonicity and the rest of the zone, so they can't show that a crystal is stable. Against 15 or more crystals' measurements, r²SCAN's and HSE06's highest frequency was typically 2 or 3% off, more if soft. Our DFT code gives the force constants, or VASP the forces on displaced atoms, from which our own scripts take them. The scripts impose the crystal's symmetry and the acoustic sum rule, and find the modes."}, "structure": {"cell": {"a": 5.977}, "sites": [["Eu", "4a", 0, 0, 0], ["S", "4b", 0.5, 0.5, 0.5]], "relaxed_in": "r²SCAN0", "starting_structure": "a measured one from the Crystallography Open Database"}, "values": {"lowest_optical_vibration_at_Γ_in_cm⁻¹": 175, "highest_vibration_at_Γ_without_the_longitudinal_shift_in_cm⁻¹": 175}, "notes_on_the_results": {"notes": ["Our DFT code calculated the vibrations at Γ from displacements in r²SCAN0, for the relaxed crystal, in its magnetic order.", "Optical vibrations at Γ in cm⁻¹: 175 (×3). Its kinetic energy is 83% S and 17% Eu.", "Each element's frequency in cm⁻¹, if one of its atoms moved in every primitive cell, all in step, with the other atoms held, as a root mean square over sites and directions: Eu 73 and S 159. The root mean square of all the frequencies at Γ, with the three acoustic ones as zero, is 124 cm⁻¹."]}, "run_times": {"this_calculation": ["Our DFT code, r²SCAN0 finite-difference Γ-point phonons with their ground state (2 atoms, 9×9×9 k-mesh, spin-polarised): 3.1 min on 32 vCPUs (AMD EPYC)."]}}